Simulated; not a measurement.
{"formula": "RhCuGa2", "space_group": "Cmme", "property": "surface energy and work function", "of": {"face": "(0 0 1)", "termination": "half a plane of Cu, with Ga at 0.89 Å beneath it as cut"}, "method": {"name": "r²SCAN on a slab", "program": "dft", "known_error": "In our r²SCAN tests, work functions were 0.2 eV too low on average and up to 0.7 (37 faces of 16 crystals), and five elements' mean surface energies within 21% of measurement; compounds' are untested."}, "notes": ["The surface stress is rough: in our test on one face of a metal, it went from 0.8 to 1.9 N/m with the mesh and the thickness.", "The cut leaves half of one plane on each side, and a face that ends in a whole plane can have very different values.", "The cut breaks 28.8 Cu–Ga (2.57 to 2.58 Å), 19.2 Rh–Cu (2.91 Å) and 9.6 Rh–Ga (2.53 Å) bonds per nm², for the two new faces together.", "The slab is bare and stoichiometric. A learned potential (PET-OMat) chose its cut and starting positions, from which r²SCAN relaxed it. A reconstruction may have been missed, and no other thickness was tried."], "values": {"surface_energy_J_per_m2": 1.54, "work_function_eV": 4.56, "tensile_surface_stress_averaged_over_directions_N_per_m": 1.7, "outer_atoms_move_out_from_slab_middle_A": {"Cu": -0.22}}, "structure": {"cell": {"a": 5.092, "b": 8.175, "c": 5.157}, "sites": [["Rh", "4g", 0, 0.25, 0.3174], ["Cu", "4a", 0.25, 0, 0], ["Ga", "4b", 0.25, 0, 0.5], ["Ga", "4g", 0, 0.25, 0.8266]], "relaxed_in": "r²SCAN", "starting_structure": "a calculated one, made by putting other elements into a structure from the Materials Project or the Crystallography Open Database and relaxing it with the learned potential PET-OMat", "slab": {"atoms": 48, "thickness_A": 15.5, "surface_cell": {"a": 5.09, "b": 8.18, "gamma": 90.0}}}, "ground_state": {"method": "r²SCAN", "program": "dft", "energy_above_hull_meV_per_atom": 0, "magnetic_order": "none"}, "notes_on_the_results": {"notes": ["Another cut of this face gives 1.6 J/m², as the mean of its two sides.", "Another cut of this face gives 1.71 J/m²."]}, "run_times": {"this_property": ["The learned potential PET-OMat, first guess at the structure, which DFT may not use (8 atoms): 8 s on 4 vCPUs (Intel Xeon).", "The learned potential PET-OMat, screening and relaxations of candidate slabs, 3 runs (at most 112 atoms): from 17 s (1 face) to 2.4 min (13 faces) on 16 vCPUs, summing to 3.2 min.", "r²SCAN relaxation in a fixed cell, 5 runs (cell with vacuum): from 29 s to 72 s (both of those: 24 atoms, 56 k-points, 5 steps) on 16 vCPUs, summing to 4.3 min.", "r²SCAN single point, 9 runs: from 8 s (8 atoms, 1,872 k-points) to 2.9 min (48 atoms, 77 k-points, cell with vacuum) on 16 vCPUs, summing to 6.2 min.", "Together these used 3.7 vCPU-hours.", "These runs were for 5 cuts of its faces together."]}}